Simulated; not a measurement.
{"formula": "CsSr4(BO3)3", "space_group": "Ama2", "property": "electric field gradients and quadrupole couplings", "method": {"name": "r²SCAN", "program": "dft", "known_error": "In our tests on 74 crystals, 83 quadrupole couplings of various elements lay typically 10% from the measured ones, and within 25% four times in five, though small ones can be far off."}, "notes": ["The gradients are for atoms at rest. Vzz is the tensor's principal value of largest size. A coupling is the size of eQVzz/h, for the isotope's tabulated quadrupole moment Q (Stone, IAEA, INDC(NDS)-0833, 2021). A site's number counts its element's sites in the structure's order.", "The remaining notes are on the crystal's structure and ground state.", "The gap in r²SCAN is typically 20 to 30% too narrow, by our tests."], "caution": "Some of these results are doubtful; see the notes after them.", "structure": {"cell": {"a": 11.066, "b": 12.274, "c": 6.943}, "sites": [["Cs", "4b", 0.25, 0.0831, 0.0045], ["Sr", "4a", 0, 0, 0.4838], ["Sr", "4b", 0.25, 0.3513, 0.2608], ["Sr", "8c", 0.03, 0.2863, 0.6309], ["B", "4a", 0, 0, 0.9165], ["B", "4b", 0.25, 0.1254, 0.4512], ["B", "4b", 0.25, 0.3305, 0.8433], ["O", "4a", 0, 0, 0.1145], ["O", "4b", 0.25, 0.0383, 0.5727], ["O", "4b", 0.25, 0.3464, 0.6479], ["O", "8c", 0.0264, 0.4046, 0.3169], ["O", "8c", 0.1414, 0.1704, 0.382], ["O", "8c", 0.1414, 0.3167, 0.9432]], "relaxed_in": "r²SCAN", "starting_structure": "a guess, made by putting other elements into another crystal's structure, and relaxing or resizing it with learned potentials"}, "values": {"sites": {"Cs": {"Vzz_1e21_V_per_m2": -8.35, "asymmetry": 0.94, "isotope": "133Cs", "quadrupole_coupling_size_MHz": 0.693, "highest_NQR_line_MHz": 0.134}, "Sr1": {"Vzz_1e21_V_per_m2": -4.02, "asymmetry": 0.73, "isotope": "87Sr", "quadrupole_coupling_size_MHz": 29.7, "highest_NQR_line_MHz": 4.73}, "Sr2": {"Vzz_1e21_V_per_m2": 8.23, "asymmetry": 0.17, "isotope": "87Sr", "quadrupole_coupling_size_MHz": 60.7, "highest_NQR_line_MHz": 10.1}, "Sr3": {"Vzz_1e21_V_per_m2": 4.72, "asymmetry": 0.53, "isotope": "87Sr", "quadrupole_coupling_size_MHz": 34.8, "highest_NQR_line_MHz": 5.67}, "B1": {"Vzz_1e21_V_per_m2": 2.61, "asymmetry": 0.08, "Vzz_axis": "at 90° to its shortest bond (to O)", "isotope": "11B", "quadrupole_coupling_size_MHz": 2.56, "highest_NQR_line_MHz": 1.28}, "B2": {"Vzz_1e21_V_per_m2": 2.56, "asymmetry": 0.24, "Vzz_axis": "at 89° to its shortest bond (to O)", "isotope": "11B", "quadrupole_coupling_size_MHz": 2.51, "highest_NQR_line_MHz": 1.27}, "B3": {"Vzz_1e21_V_per_m2": 2.58, "asymmetry": 0.14, "Vzz_axis": "at 88° to its shortest bond (to O)", "isotope": "11B", "quadrupole_coupling_size_MHz": 2.53, "highest_NQR_line_MHz": 1.27}, "O1": {"Vzz_1e21_V_per_m2": -5.13, "asymmetry": 0.9, "isotope": "17O", "quadrupole_coupling_size_MHz": 3.18, "highest_NQR_line_MHz": 0.853}, "O2": {"Vzz_1e21_V_per_m2": -5.38, "asymmetry": 0.63, "isotope": "17O", "quadrupole_coupling_size_MHz": 3.33, "highest_NQR_line_MHz": 0.936}, "O3": {"Vzz_1e21_V_per_m2": -5.78, "asymmetry": 0.75, "isotope": "17O", "quadrupole_coupling_size_MHz": 3.58, "highest_NQR_line_MHz": 0.987}, "O4": {"Vzz_1e21_V_per_m2": -5.9, "asymmetry": 0.68, "isotope": "17O", "quadrupole_coupling_size_MHz": 3.65, "highest_NQR_line_MHz": 1.02}, "O5": {"Vzz_1e21_V_per_m2": 5.36, "asymmetry": 0.77, "isotope": "17O", "quadrupole_coupling_size_MHz": 3.32, "highest_NQR_line_MHz": 0.913}, "O6": {"Vzz_1e21_V_per_m2": -5.31, "asymmetry": 0.98, "isotope": "17O", "quadrupole_coupling_size_MHz": 3.29, "highest_NQR_line_MHz": 0.873}}}, "ground_state": {"method": "r²SCAN", "program": "dft", "energy_above_hull_meV_per_atom": 0, "magnetic_order": "none"}, "notes_on_the_results": {"notes": ["By Löwdin's projections, B1's p orbital along the axis of Vzz holds 0.57 electrons, and the two across it 0.65 each on average; B2's p orbital along the axis of Vzz holds 0.55 electrons, and the two across it 0.65 each on average; B3's p orbital along the axis of Vzz holds 0.55 electrons, and the two across it 0.65 each on average. These counts move charge from anions to cations, so they compare only between sites with like neighbours, and to about 0.03 electron. In our tests an imbalance of under 0.2 electron followed the gradient poorly.", "Where the asymmetry is near 1, Vzz's sign and axis say little."]}, "run_times": {"this_property": ["r²SCAN single point with electric field gradients (34 atoms, 108 k-points): 31 s on 16 vCPUs (Intel Xeon).", "r²SCAN single point (34 atoms, 108 k-points): 67 s on 16 vCPUs (Intel Xeon).", "Together these used 26 vCPU-minutes."]}}